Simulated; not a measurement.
{"formula": "La2ScTiO6", "space_group": "P2_1/c", "property": "lattice thermal conductivity", "of": {"temperature_K": 300}, "method": {"name": "the phonons' Boltzmann equation with three-phonon, four-phonon and isotope scattering but none by spins, and wave-like tunnelling between branches, on forces from r²SCAN+U", "program": "The DFT code, phono3py 4.13 and FourPhonon 1.3, with our own scripts for the force constants", "known_error": "Our test against measurement left out runs that failed such a check."}, "notes": ["The crystal is taken as perfectly ordered, and any mixing of its elements on one kind of site, as in a solid solution, would usually lower the conductivity, and greatly if their masses differ widely.", "The forces are those of the ferromagnetic state that was calculated, at 0 K. Heat that the spins carry is left out, and so is their scattering of phonons. That scattering would lower the lattice's part, above all where the spins are disordered. In our test at 300 K, MnF₂, MnO and MnTe, and NiO and Fe₂O₃ with a U, came out at 0.7 to 1.4 times their measured conductivities, but Cr₂O₃ at 3.4 times.", "Wavevectors q are in the reciprocal axes of the conventional cell.", "The remaining notes are on the crystal's structure and ground state.", "r²SCAN+U can choose the wrong magnetic order, or give one to a crystal that really has none.", "A U can give moments to a compound with one d electron that really has none, as it does the metal SrVO₃, and VO₂, whose ions really pair."], "caution": "Some of these results are doubtful; see the notes after them.", "values": {"conductivity_W_per_m_K": null}, "structure": {"cell": {"a": 5.665, "b": 5.725, "c": 9.752, "beta": 124.97}, "sites": [["La", "4e", 0.2623, 0.0487, 0.7521], ["Sc", "2a", 0, 0, 0], ["Ti", "2d", 0.5, 0, 0.5], ["O", "4e", 0.162, 0.0199, 0.2539], ["O", "4e", 0.2524, 0.7006, 0.045], ["O", "4e", 0.3456, 0.2062, 0.0509]], "relaxed_in": "r²SCAN+U (U = 1.4 eV on Ti)", "starting_structure": "a calculated one from the Alexandria database"}, "ground_state": {"method": "r²SCAN+U", "program": "dft", "energy_above_hull_meV_per_atom": 3, "magnetic_order": "ferromagnetic", "kind_of_order_is_decided_in_this_method": false}, "notes_on_the_results": {"notes": ["The conductivity isn't settled, since the fitted force constants miss the cubic forces by 29.8%, where the limit is 25%. That is a failure of the fit, which in a magnet or a metal can come of the electrons changing their state as the atoms move.", "The solution itself came to 4.90 W/(m K), as a mean over directions. That and the figures below may be far off, and count as no values. The force constants were fitted to the forces in 70 randomly displaced supercells, with Born charges found by perturbation theory with PBEsol+U, on the crystal as relaxed in that, with a U of 4 eV on Ti.", "By direction, the solution came to 5.77 W/(m K) along a, 3.97 along b and 4.94 along c.", "The heat capacity is 2.61 MJ/(m³ K). In displacements as large as classical thermal motion's, the cubic forces are 15% of the harmonic ones. The strongest bonds set that figure, which says little of a loosely held atom. Over all the modes, most of which carry little heat, the phonons' widths are on average 2.4% of their frequencies. Four-phonon collisions make 3% of the scattering of those that carry the heat.", "Half of the heat is carried by phonons below 55 cm⁻¹, and nine tenths below 238, in a spectrum that reaches 671. Half is carried by free paths of over 54 nm, in modes that hold 0.36% of the heat capacity. Half is carried by phonons that are faster than 3.1 km/s, and half by those that live longer than 16 ps. These medians follow whichever modes still carry the heat, so more scattering can raise them.", "By frequency, in steps of 50 cm⁻¹ from zero, the shares of the heat are 34, 47, 4, 2, 3, 3 and 2%, with 4% above 350. By branch, counted from the lowest at each wavevector, the first 6 carry 24, 26, 27, 1, 2 and 1%, and the other 54 together 19%.", "These are the 8 modes with the largest shares of the heat on this mesh of 405 wavevectors, each with its number of equivalent wavevectors, its frequency, speed and lifetime, and their joint share: branch 3 at q = (1/9, 0, 0), ×2, 55 cm⁻¹, 6.5 km/s, 37 ps, 5.5%; branch 3 at q = (1/9, 0, −1/5), ×2, 51 cm⁻¹, 6.4 km/s, 35 ps, 4.8%; branch 3 at q = (1/9, 1/9, −1/5), ×4, 64 cm⁻¹, 5.9 km/s, 16 ps, 3.0%; branch 3 at q = (1/9, 1/9, 0), ×4, 67 cm⁻¹, 5.8 km/s, 16 ps, 3.0%; branch 3 at q = (0, 0, 1/5), ×2, 51 cm⁻¹, 5.9 km/s, 21 ps, 2.5%; branch 3 at q = (0, 1/9, 0), ×2, 37 cm⁻¹, 5.4 km/s, 30 ps, 2.5%; branch 2 at q = (0, 1/9, 0), ×2, 25 cm⁻¹, 3.8 km/s, 58 ps, 2.4%; branch 3 at q = (0, 1/9, 1/5), ×4, 68 cm⁻¹, 5.6 km/s, 13 ps, 2.3%. The modes nearest Γ also stand for the longer waves that the mesh misses, so their shares, and those of the lowest frequencies, depend on the mesh.", "It would be 3% higher without four-phonon scattering, the same with one isotope of each element, and the same by relaxation times, which treat every collision as resisting the flow. Tunnelling between modes gives 11% of it, or 0.53 W/(m K), which is left out of the shares of the heat above. Our own correction for the longest sound waves, which phono3py's mesh samples poorly, gives 17% of the conductivity. In grains of 100 nm, whose walls scatter every phonon, it is 3.19 W/(m K), or 65% as much. That includes 0.54 W/(m K) of tunnelling, which was calculated again with the walls' scattering added to the modes' widths. Of the heat in those grains, tunnelling aside, half is carried below 67 cm⁻¹ and nine tenths below 301, and the lowest three branches carry 63%. With tunnelling, the conductivity within such a grain is 3.55 W/(m K) along a, 2.75 along b and 3.23 along c. Tunnelling isn't calculated again for the mean values without four-phonon scattering and with one isotope of each element, but is held at 0.53 W/(m K).", "By the fitted force constants, the lowest optical mode at Γ is 90 cm⁻¹, with 94% of its kinetic energy on La; and the lowest mode of the waves that double the cell, at q = (0, 1/2, 1/2), is 66 cm⁻¹, with 77% of its kinetic energy on La and 15% on O. A mode can be low because its atoms are heavy, so these shares needn't show which atom is held most loosely.", "A separate calculation of its harmonic spectrum, by frozen waves, found no imaginary mode at its own wavevectors.", "The remaining notes are on the crystal's structure and ground state.", "The magnetic order is undecided, since the lowest states are too close to rank with confidence.", "The gap depends on the order: in r²SCAN+U and on the same k-points, another state, with opposed spins and no net moment, has a gap that is 0.15 eV wider."]}, "run_times": {"this_property": ["Drawing of randomly displaced supercells: 2 s on 4 vCPUs (Intel Xeon).", "r²SCAN+U single point, 74 runs (spin-polarised): from 36 s (60 atoms, 2×2×2 k-mesh) to 4.2 min (100 atoms, 2×2×2 k-mesh) on 16 vCPUs, summing to 2.1 h.", "PBEsol+U single point, 4 runs (20 atoms, spin-polarised): from 11 s (24 k-points, light settings) to 27 s (36 k-points) on 4 vCPUs (Intel Xeon), summing to 75 s.", "PBEsol+U single point (20 atoms, 150 k-points, spin-polarised): 18 s on 16 vCPUs (AMD EPYC).", "PBEsol+U search for the lowest filling of the orbitals, 2 runs (20 atoms, 12 k-points, spin-polarised, light settings): 10 to 80 s each on 4 vCPUs (Intel Xeon).", "PBEsol+U relaxation (20 atoms, 36 k-points, spin-polarised, 7 steps): 22 s on 16 vCPUs (AMD EPYC).", "PBEsol+U single point with band energies, 3 runs (20 atoms, 150 k-points, spin-polarised): from 15 s (bands at 15 k-points) to 22 s (bands at 97 k-points) on 16 vCPUs (AMD EPYC), summing to 57 s.", "PBEsol+U DFPT permittivity and Born charges with their ground state (20 atoms, 60 k-points, further k-points of its own for the field's response, spin-polarised): 1.9 min on 16 vCPUs (AMD EPYC).", "phono3py and FourPhonon, phonon Boltzmann transport with three-phonon scattering and randomly sampled four-phonon processes, after a fit of force constants to given forces (20 atoms, 405 three-phonon q-points): 6.5 min on 16 vCPUs (AMD EPYC).", "Together these used 36 vCPU-hours."]}}